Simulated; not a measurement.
{"formula": "Ba4Ir2CuZn", "space_group": "P-6m2", "property": "Mössbauer parameters", "of": {"nucleus": "193Ir"}, "method": {"name": "r²SCAN+rVV10", "program": "dft", "known_error": "These runs use's own PAW data, which differ from the ground state's."}, "notes": ["Spin–orbit coupling is left out, which can move the gradients at and beside Ir. In our tests it moved some heavy elements' by next to nothing, and Bi's in Bi₂Se₃ by over half."], "values": {"sites": {"Ir1": {"isomer_shift_mm_per_s": 1.83, "quadrupole_splitting_mm_per_s": 2.85, "Vzz_1e21_V_per_m2": 18.5, "asymmetry": 0, "Vzz_axis": "along c"}, "Ir2": {"isomer_shift_mm_per_s": 1.5, "quadrupole_splitting_mm_per_s": 3.37, "Vzz_1e21_V_per_m2": 21.9, "asymmetry": 0, "Vzz_axis": "along c"}}, "mean_isomer_shift_mm_per_s": 1.66}, "structure": {"cell": {"a": 4.39, "c": 16.897}, "sites": [["Ba", "2g", 0, 0, 0.3758], ["Ba", "2h", "1/3", "2/3", 0.1186], ["Ir", "1e", "2/3", "1/3", 0], ["Ir", "1f", "2/3", "1/3", 0.5], ["Cu", "1a", 0, 0, 0], ["Zn", "1d", "1/3", "2/3", 0.5]], "relaxed_in": "r²SCAN+rVV10", "starting_structure": "a calculated one from the Open Quantum Materials Database"}, "ground_state": {"method": "r²SCAN+rVV10", "program": "dft", "energy_above_hull_meV_per_atom": 16, "magnetic_order": "none", "kind_of_order_is_decided_in_this_method": false}, "notes_on_the_results": {"notes": ["The parameters are for atoms at rest. Velocities are for the γ ray of 73 keV. The splitting has the sign of eQVzz, for the ground level's tabulated quadrupole moment Q of +751 mb (Stone, IAEA, INDC(NDS)-0833, 2021). A site's number counts its element's sites in the structure's order.", "By Löwdin's projections in the DFT code, Ir1's d orbitals hold 8.34 electrons, and dxy + dx²−y² − (dxz + dyz)/2 − dz² is −0.12, with z along the axis of Vzz; Ir2's d orbitals hold 8.44 electrons, and dxy + dx²−y² − (dxz + dyz)/2 − dz² is −0.03, with z along the axis of Vzz. These counts move charge from anions to cations, so they compare only between sites with like neighbours, and to about 0.03 electron. A positive imbalance makes Vzz more positive, but uneven p orbitals, which aren't counted, often outweigh it.", "The isomer shift is against Ir metal, from the density at the nucleus by a straight line that is fitted to the measured shifts of 7 sites. So few sites make the known error itself unsure, and five of them are complex ions, which we calculated in salts of our own choice."]}, "run_times": {"this_property": ["r²SCAN+rVV10 single point with electric field gradients (8 atoms, 1,805 k-points): 1.7 min on 4 vCPUs (Intel Xeon).", "r²SCAN+rVV10 single point with electric field gradients on a coarser k-mesh as a check (8 atoms, 900 k-points): 61 s on 4 vCPUs (Intel Xeon).", "r²SCAN+rVV10 single point (8 atoms, 363 k-points): 40 s on 4 vCPUs (AMD EPYC).", "Together these used 13 vCPU-minutes."]}}